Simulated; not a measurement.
{"formula": "Ac2ZnFeO6", "space_group": "C2/m", "property": "magnetic ground state among collinear orders", "method": {"name": "r²SCAN+U (U = 2.5 eV on Fe)", "program": "dft", "known_error": "On oxides and halides with a U in our tests, it told rightly whether a magnet has a net moment or is an antiferromagnet in 158 of 184, missed measured ordered moments by 0.3 μB on average, and gave an order to 10 of 11 that really have none."}, "notes": ["The moments are spins alone, and a site's is that within a sphere whose radius is about 0.4 of its atom's shortest bond.", "The values with spin–orbit coupling rest on a further run, with no atom moved and the spins started along c. All the others leave it out.", "The polarisation is averaged over about 0.1 eV."], "caution": "Some of these results are doubtful; see the notes after them.", "structure": {"cell": {"a": 9.72, "b": 5.599, "c": 5.644, "beta": 125.45}, "sites": [["Zn", "2a", 0, 0, 0], ["Fe", "2d", 0, 0.5, 0.5], ["Ac", "4i", 0.25, 0, 0.7488], ["O", "4i", 0.256, 0, 0.2137], ["O", "8j", 0.022, 0.2552, 0.2783]], "relaxed_in": "r²SCAN+U (U = 2.5 eV on Fe)", "starting_structure": "a calculated one from the Alexandria database"}, "values": {"magnetic_order": "ferromagnetic", "kind_of_order_is_decided_in_this_method": true, "net_moment_μB_per_formula_unit": 4.0, "magnetisation_T": 0.37, "site_moments_μB": {"Zn": -0.05, "Fe": 3.59}, "spin_polarisation_at_fermi_level_percent": 100, "whole_band_gap_of_the_insulating_spin_eV": 2.7, "with_spin_orbit": {"sizes_of_spin_moments_μB": {"Fe": 3.59}, "net_spin_moment_μB_per_formula_unit": 4.0}, "without_it_on_the_same_k_points": {"sizes_of_spin_moments_μB": {"Fe": 3.59}, "net_spin_moment_μB_per_formula_unit": 4.0}, "list_of_orders": [{"order": "parallel spins", "energy_meV_per_magnetic_atom": 0}, {"order": "spins opposed in 1/5 of the Fe–Fe pairs at 5.61 Å and half at 5.65 Å", "energy_meV_per_magnetic_atom": 50}, {"order": "spins opposed in 2/5 of the Fe–Fe pairs at 5.61 Å and all at 5.65 Å", "energy_meV_per_magnetic_atom": 94}, {"order": "spins opposed in 3/5 of the Fe–Fe pairs at 5.61 Å and none at 5.65 Å", "energy_meV_per_magnetic_atom": 98}]}, "ground_state": {"method": "r²SCAN+U", "program": "dft", "energy_above_hull_meV_per_atom": 0}, "notes_on_the_results": {"notes": ["By their coarse meshes of k-points, the list's energies can be several meV off.", "This is the lowest state found from eight collinear starts. The list's distances and energies, per Fe, are from rougher runs with fewer k-points, on the structure relaxed from parallel spins. With the two compared states relaxed and with the full k-points, the best other state of short period (spins opposed in 2/5 of the pairs at 5.61 Å and all at 5.65 Å) lies 85 meV per Fe higher. An order that turns over less often, as with two layers up and two down, or unevenly, as with one spin in four, lies closer to parallel spins, at +43 meV per Fe with the full k-points, but isn't counted as the best other state. The list leaves out further states, from +116 up.", "The electrons with a U may settle in several states, and this is the lowest that a search found in this cell.", "It is a half-metal, with its gap in the minority spin.", "The crystal comes out as a metal with its U, which suits insulators: a U favours moments, and an order of charges or orbitals that would open a gap can be missed."]}}